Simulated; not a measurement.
{"formula": "SrCaMg30O32", "space_group": "P4/mmm", "property": "band gap", "method": {"name": "HSE06, without phonons or spin–orbit coupling, but for the values that name the coupling", "program": "dft", "known_error": "In our tests on four oxides of alkali or alkaline-earth metals to which it gave over 4 eV, HSE06 was 1.0 to 1.7 eV narrower than the measured band gap."}, "notes": ["Whether the gap is direct is left open, since the calculated cell is nearly 32 copies of a smaller one, whose bands it folds together.", "In hindsight, the tests on four oxides probably overstate HSE06's error by about a fifth, since for Li₂O and CaO they set its indirect gap against a measured one that is probably direct. With its direct gaps for those two, HSE06 is about 0.8 to 1.35 eV too narrow."], "caution": "The crystal's structure or ground state is in some doubt; see the notes after the results.", "values": {"band_gap_eV": 6.18, "gap_type": null, "least_direct_gap_eV": null, "band_gap_with_spin_orbit_eV": 6.17}, "structure": {"cell": {"a": 8.54, "c": 8.536}, "sites": [["Sr", "1a", 0, 0, 0], ["Ca", "1c", 0.5, 0.5, 0], ["Mg", "1b", 0, 0, 0.5], ["Mg", "1d", 0.5, 0.5, 0.5], ["Mg", "2e", 0, 0.5, 0.5], ["Mg", "2f", 0, 0.5, 0], ["Mg", "4j", 0.2521, 0.2521, 0], ["Mg", "4k", 0.2502, 0.2502, 0.5], ["Mg", "8s", 0.2549, 0, 0.2555], ["Mg", "8t", 0.2473, 0.5, 0.2536], ["O", "2g", 0, 0, 0.2705], ["O", "2h", 0.5, 0.5, 0.2628], ["O", "4i", 0, 0.5, 0.256], ["O", "4l", 0.269, 0, 0], ["O", "4m", 0.2532, 0, 0.5], ["O", "4n", 0.2403, 0.5, 0], ["O", "4o", 0.2489, 0.5, 0.5], ["O", "8r", 0.2499, 0.2499, 0.25]], "relaxed_in": "r²SCAN", "starting_structure": "a calculated one from the Materials Project"}, "ground_state": {"method": "r²SCAN", "program": "dft", "energy_above_hull_meV_per_atom": 58, "band_gap_eV": 5.33, "magnetic_order": "none"}, "notes_on_the_results": {"notes": ["The gap with spin–orbit coupling is HSE06's, less the 0.01 eV that the coupling takes from the gap in r²SCAN on this structure.", "The remaining notes are on the crystal's structure and ground state.", "Learned potentials relaxed some other structures of this formula and put them higher, and DFT didn't calculate them, so one may still be lower."]}, "run_times": {"this_property": ["HSE06 single point with band energies (64 atoms, 3×3×3 k-mesh, bands at 5 k-points): 58 s on 32 vCPUs (AMD EPYC).", "r²SCAN+SOC single point with band energies (64 atoms, 3×3×3 k-mesh, with a search for the band edges over many further k-points): 98 s on 16 vCPUs (Intel Xeon).", "Together these used 57 vCPU-minutes.", "Of these, the runs added for a study of the band edges with spin–orbit coupling (methods run: r²SCAN+SOC) used 26 vCPU-minutes.", "A calculation may also rest on runs that weren't added for it."]}}